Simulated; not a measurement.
{"formula": "NiPtRhO6", "space_group": "P-31c", "property": "electric field gradients and quadrupole couplings", "method": {"name": "r²SCAN+U (U = 2.4 eV on Ni)", "program": "our DFT code", "known_error": "In our tests on 74 crystals, none a known magnet or with a U, 83 quadrupole couplings lay typically 10% from the measured ones, but small ones can be far off, and in four salts with nearly degenerate d orbitals Fe's Mössbauer splittings were mostly 1.6 to 3 times too large."}, "notes": ["The gradients are for atoms at rest. Vzz is the tensor's principal value of largest size. A coupling is the size of eQVzz/h, for the isotope's tabulated quadrupole moment Q (Stone, IAEA, INDC(NDS)-0833, 2021).", "Spin–orbit coupling is left out, which can move the gradients at and beside Pt. In our tests it moved some heavy elements' by next to nothing, and Bi's in Bi₂Se₃ by over half.", "The gradient at Ni is less sure than the known error says. In our repeats of gradients over 0.3 × 10²¹ V/m² that passed our other checks, our DFT code's and VASP's sizes differed by over a quarter at 17 of 48 sites of Ni and 12 of 44 of Ir, against 4% of all others.", "The gradients are those of the magnetic state, whose order, uneven filling of the orbitals or slight distortion can give a site a gradient or an asymmetry that the structure's symmetry forbids. Where it makes a site's atoms differ, the largest is given. An NQR line leaves out the hyperfine field of that order, which would split it.", "The remaining notes are on the crystal's structure and ground state.", "The magnetic orders were compared without spin–orbit coupling, which is strong on Rh, and can change which is lowest.", "r²SCAN+U can choose the wrong magnetic order, or give one to a crystal that really has none."], "caution": "Some of these results are doubtful; see the notes after them.", "values": {"sites": {"Ni": {"Vzz_1e21_V_per_m2": 0.11, "asymmetry": 0.0, "isotope": "61Ni", "quadrupole_coupling_size_MHz": 0.413, "highest_NQR_line_MHz": 0.207}, "Pt": {"Vzz_1e21_V_per_m2": null}, "Rh": {"Vzz_1e21_V_per_m2": 3.63, "asymmetry": 0.0}, "O": {"Vzz_1e21_V_per_m2": -7.69, "asymmetry": 0.53, "Vzz_axis": "at 83° to its shortest bond (to Rh)", "isotope": "17O", "quadrupole_coupling_size_MHz": 4.76, "highest_NQR_line_MHz": 1.36}}}, "structure": {"cell": {"a": 5.066, "c": 8.521}, "sites": [["Ni", "2b", 0, 0, 0], ["Pt", "2c", "1/3", "2/3", 0.25], ["Rh", "2d", "2/3", "1/3", 0.25], ["O", "12i", 0.0035, 0.3503, 0.6255]], "relaxed_in": "r²SCAN+U (U = 2.4 eV on Ni)", "starting_structure": "a calculated one from the Alexandria database"}, "ground_state": {"method": "r²SCAN+U", "program": "our DFT code", "energy_above_hull_meV_per_atom": 100, "magnetic_order": "ferrimagnetic", "kind_of_order_is_decided_in_this_method": false}, "notes_on_the_results": {"notes": ["In 10²¹ V/m², Vzz comes out as +2.62 (asymmetry 0.00) at Pt. That isn't given as a value, since it's what is left of large parts that cancel, on which our codes have disagreed.", "By Löwdin's projections, O's p orbital along the axis of Vzz holds 1.71 electrons, and the two across it 1.57 each on average. These counts move charge from anions to cations, so they compare only between sites with like neighbours, and to about 0.03 electron. In our tests an imbalance of under 0.2 electron followed the gradient poorly.", "At Ni and Rh, a coarser mesh of k-points may change the gradient by up to a quarter, or by 0.04 × 10²¹ V/m² where it is small.", "The remaining notes are on the crystal's structure and ground state.", "The magnetic order is undecided, since the lowest states are too close to rank with confidence.", "The Ni and Rh ions lie on a symmetry axis and, by a rough count from the net moment, may have their d level partly filled, and no run started from a Jahn–Teller distortion that alternates from ion to ion. So r²SCAN+U could have missed a gap that needs such a distortion, or an order of the orbitals or charges.", "The electrons with a U may settle in several states, and this is the lowest that a search found in this cell.", "The crystal comes out as a metal with its U, which suits insulators: a U favours moments, and an order of charges or orbitals that would open a gap can be missed."]}, "run_times": {"this_property": ["Our DFT code, r²SCAN+U single point with electric field gradients, 2 runs (18 atoms, spin-polarised): 23 s (600 k-points) and 39 s (1,296 k-points) on 16 vCPUs (AMD EPYC).", "Our DFT code, r²SCAN+U single point (18 atoms, 600 k-points, spin-polarised): 28 s on 16 vCPUs (AMD EPYC).", "Together these used 24 vCPU-minutes."]}}